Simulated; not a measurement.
{"subject": "Diffusion of one Ta adatom on Mo(110) under 1.5% of biaxial compression", "series": ["Adatoms on Mo(110) under 1.5% of biaxial compression, in which the adatom changes", "Ta adatoms on Mo(110), under strain, in which the biaxial strain changes"], "substrate": "The cell has Mo₆₄ and one adatom, in 10.73 × 10.73 Å at 109°, and is 22.2 Å high. It was cut from the bcc crystal (a = 3.143 Å in r²SCAN+rVV10), with close-packed rows along x, and its lowest 32 atoms are held. The clean slab was relaxed in each semilocal method, also from one random shake, which found nothing lower by over 0.02 eV. No other reconstruction was tried, whatever the real face does.", "method": {"r²SCAN+rVV10": "Plane-wave PAW in the DFT code, with a cutoff of 450 eV (the middle of a smooth one), 3 × 3 k-points centred on Γ, Gaussian smearing of 0.15 eV extrapolated to zero, and a dipole correction. Spin is collinear, with a free moment. Each site and saddle is converged to 0.03 eV/Å on DFT's own forces, and each saddle's DFT curvature along its path is negative or nearly zero, unless a doubt says otherwise. Forces had an SCF tolerance of 1e-6 eV an atom, which is looser than the default. Each energy had the default, and the program's search for lower electronic states.", "PBEsol": "Converged in the same way at its own lattice constant (-0.4%), with a cutoff of 420 eV. Its points began at r²SCAN+rVV10's, and it had no search of its own for other sites or paths.", "RPBE": "Converged in the same way at its own lattice constant (+1.0%), with a cutoff of 420 eV. Its points began at r²SCAN+rVV10's, and it had no search of its own for other sites or paths.", "search": "The learned potential PET-MAD-S v1.6.0 and then PET-OMat-S v1.0.0, corrected to this case's 10 r²SCAN+rVV10 points, proposed the structures. From 6 unlike places it found 1 site and traced 2 paths between sites, and 2 exchanges with one surface atom, of which DFT followed the lowest if it came within about 0.6 eV of the hops. Every energy here is DFT's, but which sites a saddle joins, and the stability of each point in other directions, rest on that corrected potential. An exchange that DFT didn't follow can still end far below the adatom's lowest site.", "left_out": "The energies have no zero-point or thermal part, and no spin–orbit coupling. The cell is neutral, and the surface has no defects but those named."}, "known_errors": ["No measurement on a strained, capped, alloyed or partly covered metal was compared. Against 87 measured barriers on flat faces, mostly of metals, r²SCAN+rVV10's median error is 26% (0.08 eV), more often too high than too low, which misses our mark of 20%. Between cases that share an adatom or a substrate and differ by over 0.1 eV, it has the right order in 169 of 186 pairs, with a mean error of 47% of the mean difference. The measurements have errors too, and those of different laboratories sometimes differ severalfold. On the 67 that all three have, the median errors are 25% in r²SCAN+rVV10, 26% in PBEsol and 19% in RPBE.", "Against 26 measured adsorption energies of metal atoms, nearly all on metals, r²SCAN+rVV10's median error is 26% (0.53 eV; always guessing the measured median gives 15%), and it binds too strongly in 21. That misses our mark of 10%.", "A harder search from other starts, begun on another potential, was made for 24 random cases of this sort. It changed none of 31 barriers by over 0.03 eV, and 2 more had a value in only one of the searches. Rearranged structures are only met by chance, and it met one over 0.1 eV below the usual search's lowest in 1 of those cases. In one its lowest site was 1.6 eV (20%) higher.", "In 15 random cases on flat metals, two more layers with a finer k-mesh and more vacuum changed barriers by a mean of 0.01 eV (2% of their mean size) and at most 0.03 eV, and adsorption energies by a mean of 0.04 eV (1% or less of their mean size) and at most 0.14 eV. In 1 case the larger cell gave no barrier. In one more the two cells' lowest sites were unlike structures, 2.8 eV apart.", "In 11 random cases on flat metals, a wider cell changed barriers by a mean of 0.01 eV (3% of their mean size) and at most 0.07 eV, and adsorption energies by a mean of 0.04 eV (1% of their mean size) and at most 0.11 eV. In one more the two cells' lowest sites were unlike structures, 1.1 eV apart."], "meanings": "An adsorption energy is from the clean slab and the free atom, and is negative where the atom binds. A barrier for hopping is the highest saddle on the lowest route that was found from the adatom's lowest site to a copy of it, less that site's energy. A structure counts as rearranged, and not as a site, if an atom of the slab has left its place, or if the adatom lies over 2 Å below where it would touch the slab from above (by covalent radii).", "energies_eV": {"barrier for hopping, in the easiest direction": {"r²SCAN+rVV10": 0.523, "PBEsol": 0.511, "RPBE": 0.496}, "adsorption energy": {"r²SCAN+rVV10": -7.016, "PBEsol": -7.641, "RPBE": -6.356}}, "agreement_between_methods": ["The barrier for hopping spans 0.027 eV among these 3 methods, or 5% of their mean size.", "The adsorption energy spans 1.285 eV among these 3 methods, or 18% of their mean size.", "They agree on the sign of each energy that more than one of them gives."], "rates_per_second": {"about": "At 25, 100, 250 and 400 °C, for crossing one copy of that saddle from the site that its barrier counts from, by transition-state theory with no tunnelling or recrossing. Every method takes r²SCAN+rVV10's prefactors, which treat the adatom alone, on a held slab, as a quantum harmonic oscillator. The prefactors haven't been checked against measurements, and an error of 0.1 eV in a barrier changes a rate 49-fold at 25 °C and 5.6-fold at 400 °C.", "hopping, in the easiest direction": {"prefactor": "1.4e12, 1.4e12, 1.4e12, 1.4e12 (from vibrations of 1.3, 2.8 and 5.1 THz at the site, and 2.7 and 5.2 THz across the saddle)", "r²SCAN+rVV10": "2.0e3, 1.2e5, 1.3e7, 1.7e8", "PBEsol": "3.2e3, 1.7e5, 1.6e7, 2.1e8", "RPBE": "5.7e3, 2.8e5, 2.3e7, 2.7e8", "fastest_over_slowest": "2.9, 2.3, 1.8, 1.6"}}, "routes_in_r²SCAN+rVV10": {"barrier for hopping, in the easiest direction": "Routes of this height span the whole plane. On the corrected potential one of them has 1 move, of 2.7 Å, and advances by (2.7, 0.0) Å."}, "sites_and_saddles_in_r²SCAN+rVV10": {"lowest site": {"place": "a long bridge (the lattice's own site)", "nearest_neighbours_A": "2 Mo at 2.49, 2 Mo at 2.79", "height_over_the_clean_slab's_outermost_atom_A": 1.92, "most_displaced_atom_of_the_slab": "Mo, by 0.13 Å", "adatom's_Bader_charge_e": 0.27, "adatom's_Hirshfeld_moment_muB": 0.0, "change_in_the_work_function_eV": -0.59, "atoms_around_the_adatom_A": "Ta 0.00 0.00 0.00; Mo -0.91 -1.29 -1.92; Mo 0.91 1.29 -1.92; Mo 1.74 -1.23 -1.79; Mo -1.75 1.24 -1.79; Mo 0.00 0.00 -4.11"}, "saddle of the hop": {"energy_over_the_lowest_site_eV": 0.523, "place": "a short bridge", "nearest_neighbours_A": "2 Mo at 2.42", "height_over_the_clean_slab's_outermost_atom_A": 1.93, "most_displaced_atom_of_the_slab": "Mo, by 0.11 Å", "adatom's_Bader_charge_e": 0.28, "adatom's_Hirshfeld_moment_muB": 0.0, "change_in_the_work_function_eV": -0.54, "adatom's_rough_share_of_the_motion_along_the_path": 0.97, "atoms_around_the_adatom_A": "Ta 0.00 0.00 0.00; Mo -0.43 1.36 -1.96; Mo 0.43 -1.36 -1.96; Mo -2.20 -1.22 -1.84; Mo 2.19 1.22 -1.84; Mo 3.12 -1.27 -1.87; Mo -3.12 1.27 -1.87"}}, "clean_surface": {"work_function_eV": {"r²SCAN+rVV10": 4.82, "PBEsol": 4.78, "RPBE": 4.5}, "top_layer's_d_band_centre_from_the_Fermi_level_eV": {"r²SCAN+rVV10": {"Mo": -0.24}}}, "free_atom": {"moment_muB": {"r²SCAN+rVV10": 3.0, "PBEsol": 3.0, "RPBE": 3.0}}, "run_times": ["r²SCAN+rVV10 relaxation of a bulk metal in the DFT code (1 atoms): 9 s on 8 vCPUs (AMD EPYC).", "r²SCAN+rVV10 relaxation of a clean slab (64 atoms): 350 s on 16 vCPUs (AMD EPYC).", "search for sites and paths on the learned potential PET-MAD-S v1.6.0 (65 atoms): 198 s on 8 vCPUs (AMD EPYC).", "r²SCAN+rVV10 single points that steer the search in the DFT code, 4 runs (65 atoms): 134 to 321 s each on 16 vCPUs (AMD EPYC, AMD EPYC 9755, Intel Xeon).", "search for sites and paths on the learned potential PET-OMat-S v1.0.0, corrected to the DFT points so far, 3 runs (65 atoms): 100 to 220 s each on 8 vCPUs (AMD EPYC).", "r²SCAN+rVV10 points that settle a minimum, and its search for lower states, in the DFT code (65 atoms): 1,865 s on 16 vCPUs (Intel Xeon).", "r²SCAN+rVV10 points that settle a saddle, and its search for lower states, in the DFT code (65 atoms): 1,280 s on 16 vCPUs (AMD EPYC).", "r²SCAN+rVV10 single point of a clean slab, with the search for lower states, in the DFT code (64 atoms): 348 s on 16 vCPUs (AMD EPYC).", "r²SCAN+rVV10 states of a free atom in the DFT code (1 atoms): 49 s on 8 vCPUs (AMD EPYC).", "r²SCAN+rVV10 single points for the adatom's vibrations in the DFT code, 2 runs (65 atoms): 259 to 356 s each on 16 vCPUs (AMD EPYC 9755, Intel Xeon 6975P-C).", "PBEsol relaxation of a bulk metal in the DFT code (1 atoms): 7 s on 8 vCPUs (AMD EPYC).", "PBEsol relaxation of a clean slab, 2 runs (64 atoms): 42 to 291 s each on 16 vCPUs (AMD EPYC, Intel Xeon).", "PBEsol single point of a clean slab, with the search for lower states, in the DFT code (64 atoms): 286 s on 16 vCPUs (AMD EPYC).", "PBEsol states of a free atom in the DFT code (1 atoms): 16 s on 8 vCPUs (AMD EPYC).", "PBEsol points that settle a minimum, and its search for lower states, in the DFT code (65 atoms): 854 s on 16 vCPUs (Intel Xeon).", "PBEsol points that settle a saddle, and its search for lower states, in the DFT code (65 atoms): 1,204 s on 16 vCPUs (Intel Xeon).", "RPBE relaxation of a bulk metal in the DFT code (1 atoms): 7 s on 8 vCPUs (AMD EPYC).", "RPBE relaxation of a clean slab, 2 runs (64 atoms): 47 to 300 s each on 16 vCPUs (AMD EPYC, Intel Xeon).", "RPBE single point of a clean slab, with the search for lower states, in the DFT code (64 atoms): 349 s on 16 vCPUs (AMD EPYC).", "RPBE states of a free atom in the DFT code (1 atoms): 17 s on 8 vCPUs (AMD EPYC).", "RPBE points that settle a minimum, and its search for lower states, in the DFT code (65 atoms): 251 s on 16 vCPUs (AMD EPYC).", "RPBE points that settle a saddle, and its search for lower states, in the DFT code (65 atoms): 611 s on 16 vCPUs (Intel Xeon)."]}